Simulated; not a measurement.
{"material": "amorphous SiO₂/largely crystalline HfO₂ with an oxide layer of 50% Ca and 50% La, at 3.6×10¹⁴ cations/cm²", "family": "thinner and thicker dipole layers between amorphous silica and largely crystalline hafnia", "design": {"dopant": "Ca", "codopant": "La", "share": 50, "cations": 4}, "added_cations_1e14_per_cm2": {"Ca": 1.81, "La": 1.81}, "method": "Learned potentials made this structure. NEP89 quenched the two films, and PET-MAD relaxed them, and then, with every mass set to 25 u, melted the middle of the stack at 5000 K, held it at 3200 K for 4.5 ps, cooled it to 1400 K in 9 ps and then to 100 K, and relaxed it. r²SCAN at 500 eV (PAW, Γ point, dipole correction) then relaxed it for up to 12 steps, towards 0.12 eV/Å. Atoms tagged 0 stayed where the potentials put them, and those tagged 2 moved as one body. The undoped stacks' and crystalline oxides' values were calculated beforehand in the DFT code, with the same PAW files. A threshold shift is the vacuum step of a blank, which is the same stack with a layer of HfO₂, less this stack's. The blank's layer has as many cations as this one. What HSE06 adds to the blank is taken from a blank with eight. No cell was tested for whether bonds still join the silica to the hafnia.", "check_against_measurements": "At this dose the method failed its check. With La, Al and Y, mean shifts from the blank were 0.165 V off, where predicting no shift gives 0.166, though the three came out in the measured order. From the stack with no layer, which wasn't the check's zero, they were 0.05 V off. The measured values were interpolated or scaled from other doses, and the other elements and quantities are unchecked at this one. No measured shift was compared for Ca. Measured with La alone, in other stacks: −55 mV for each 10¹⁴/cm² (Suarez-Segovia et al., IEEE Electron Device Letters), and −0.35 V from a cap of unknown dose (Sato et al., VLSI Symposium 2008).", "limits": "There is no silicon channel, gate metal or fixed charge, and the layer was put at the interface by hand. The potentials have no explicit long-range electrostatics. PET-MAD's energies favour large dipoles more than r²SCAN's do, so it probably exaggerates differences between layers. The slab's free faces can set its gap. The melt's height is fixed by an assumed volume for each oxide, which the added thickness mostly repeats.", "note": "This is one small glass. Its step scatters from glass to glass by 0.6 to 1.2 V, depending on the layer, so only the mean of many is a prediction. A state's shares are as the DFT code divides it among the atoms, and another division would give other shares.", "zero_of_the_shifts": "The blank only adds HfO₂ to HfO₂, which should shift nothing, yet its vacuum step lies 0.21 ± 0.05 V from that of the stack with no layer, for an unknown cause. So the zero of these shifts is unsure by about that much, and those from the blank were mostly more negative than the measured ones.", "threshold_shift_of_all_cells_V": {"mean": -0.35, "standard_error": 0.078, "cells": 127, "mean_from_the_stack_with_no_layer": -0.136}, "r2SCAN": {"vacuum_step_hafnia_less_silica_eV": -0.473, "slab_gap_eV": 4.136, "highest_filled_state_shares": {"O": 0.94, "Si": 0.0, "Hf": 0.04, "La": 0.01, "Ca": 0.0}, "lowest_empty_state_shares": {"O": 0.67, "Si": 0.19, "Hf": 0.01, "La": 0.02, "Ca": 0.11}, "threshold_shift_V": -0.587, "largest_force_left_eV_per_angstrom": 0.117, "dopants": {"Ca": {"effective_coordination_number": 3.27, "oxygen_bond_angstrom": 2.33, "share_of_its_oxygens_on_Si": 1.0, "share_of_its_oxygens_on_Hf": 0.17}, "La": {"effective_coordination_number": 5.28, "oxygen_bond_angstrom": 2.406, "share_of_its_oxygens_on_Si": 0.17, "share_of_its_oxygens_on_Hf": 0.83}}, "Si_O_Si_bridges": 43, "oxygens_on_one_Si": 10, "O_O_bonds": 0}, "structure_from_the_learned_potentials": {"cell_angstrom": [10.5, 10.5, 28.0], "elements": "O O Si O O O O Si Si O O Si O O O Si O O Si Si Si O O Si O O O Si O O Si Si O O O O O Si Si O O O Si Si O O Si O O Si O O O O O O O O O Si O Si Si O O O O Si Si O O Si Hf O O O Hf Hf O O O Hf O Hf O Hf Hf O O Hf Hf O O O O Hf O O O O Hf Hf O Hf Hf O O O O O O O O O Hf Hf Hf Hf O O O O O Hf O O Hf O O O O Hf O O O Hf Hf O O O Hf O O O La O Ca O Ca O O La O", "tags": "100010111010110001101101111100110011101101010001000101011110010100001000112212121111212222222122211212122112112211121222122111111112122211221221111111111", "positions_angstrom": [[10.212, 3.469, 10.75], [0.514, 7.755, 8.122], [7.578, 5.099, 6.16], [5.448, 2.96, 7.514], [2.131, 7.316, 12.6], [6.96, 9.418, 5.943], [1.732, 1.608, 15.166], [8.121, 1.251, 11.976], [2.666, 0.505, 9.658], [1.35, 4.02, 5.576], [1.244, 1.939, 12.56], [0.034, 3.964, 6.56], [1.321, 1.422, 9.982], [7.589, 10.266, 12.495], [3.249, 5.728, 5.806], [6.077, 6.374, 8.414], [7.47, 6.648, 5.586], [9.743, 5.979, 9.711], [0.39, 2.048, 11.16], [3.808, 7.034, 6.57], [4.469, 4.279, 11.455], [8.21, 5.144, 11.565], [5.039, 7.69, 5.741], [0.283, 4.972, 14.959], [3.7, 6.18, 14.436], [9.671, 1.047, 11.553], [7.353, 1.362, 10.484], [6.91, 6.124, 11.445], [6.71, 7.757, 7.847], [0.316, 5.029, 7.752], [7.936, 0.317, 9.343], [2.432, 7.11, 14.295], [4.504, 6.445, 7.944], [2.979, 3.756, 7.647], [7.62, 2.518, 12.758], [3.247, 0.01, 11.068], [0.409, 5.566, 11.984], [4.164, 3.02, 8.471], [9.724, 5.023, 11.021], [0.233, 4.51, 16.544], [4.05, 3.232, 5.323], [1.787, 6.339, 9.869], [5.555, 2.891, 5.908], [0.843, 2.418, 14.108], [9.461, 0.794, 8.754], [3.743, 1.508, 8.88], [9.966, 0.881, 7.225], [8.097, 9.391, 10.099], [0.534, 10.145, 6.912], [2.902, 4.169, 6.056], [2.411, 9.718, 8.651], [6.31, 6.307, 9.964], [6.595, 4.036, 5.396], [4.5, 3.008, 12.435], [0.008, 2.388, 6.948], [9.809, 8.757, 12.13], [3.057, 5.038, 11.655], [5.649, 5.279, 12.072], [9.778, 2.308, 14.42], [0.559, 6.25, 8.763], [9.084, 4.483, 5.994], [8.3, 8.925, 11.697], [1.488, 8.949, 7.566], [4.592, 3.78, 9.881], [8.576, 0.774, 6.414], [6.12, 1.372, 5.733], [6.996, 5.216, 7.696], [7.029, 0.372, 6.669], [1.863, 6.094, 11.504], [2.605, 8.134, 6.68], [6.599, 0.377, 8.293], [6.583, 7.89, 6.223], [6.856, 5.492, 17.082], [0.633, 7.601, 17.558], [6.537, 5.522, 22.669], [1.618, 0.274, 20.863], [4.286, 3.753, 18.574], [2.729, 9.021, 21.144], [8.349, 6.97, 16.911], [9.395, 3.772, 20.664], [5.514, 3.778, 16.974], [2.065, 8.983, 17.0], [2.801, 3.782, 17.041], [1.697, 5.696, 17.478], [4.095, 2.024, 22.633], [1.869, 1.801, 17.196], [0.143, 0.271, 22.25], [4.148, 0.275, 20.669], [9.344, 2.024, 22.624], [2.732, 2.024, 21.153], [7.979, 5.521, 21.141], [9.342, 5.527, 22.62], [6.538, 9.017, 22.669], [2.958, 1.97, 18.977], [1.286, 2.022, 22.677], [5.394, 0.268, 22.254], [4.146, 3.771, 20.669], [8.328, 0.552, 16.954], [3.156, 0.234, 16.982], [6.864, 3.769, 20.862], [4.501, 7.247, 18.526], [5.392, 7.269, 22.247], [9.346, 5.051, 14.329], [5.393, 3.77, 22.254], [7.981, 2.021, 21.146], [3.083, 7.168, 17.047], [0.241, 5.442, 18.867], [1.615, 3.772, 20.863], [5.698, 7.109, 16.818], [5.587, 8.968, 18.704], [9.393, 7.271, 20.658], [6.865, 0.27, 20.859], [0.23, 2.245, 18.294], [2.973, 5.5, 19.043], [8.045, 3.46, 14.561], [0.14, 3.772, 22.252], [6.808, 2.006, 17.183], [2.729, 5.524, 21.147], [1.285, 5.524, 22.671], [9.397, 0.276, 20.662], [5.506, 5.482, 18.763], [4.143, 7.269, 20.663], [6.538, 2.018, 22.673], [4.48, 0.212, 18.553], [8.248, 2.12, 19.006], [1.333, 3.976, 14.186], [9.514, 0.46, 18.492], [8.204, 3.687, 16.834], [1.175, 6.345, 15.092], [0.662, 10.407, 17.459], [2.979, 9.01, 18.929], [0.14, 7.271, 22.244], [8.64, 9.039, 18.859], [1.612, 7.272, 20.852], [4.095, 9.02, 22.619], [7.979, 9.02, 21.139], [9.496, 3.84, 18.425], [6.575, 2.265, 15.196], [6.863, 7.271, 20.852], [1.287, 9.018, 22.669], [9.46, 7.129, 18.539], [9.344, 9.022, 22.614], [4.093, 5.524, 22.624], [8.171, 5.446, 18.955], [4.604, 4.114, 14.775], [7.313, 7.616, 11.963], [1.282, 9.567, 12.685], [6.701, 5.011, 15.029], [5.138, 1.115, 11.552], [5.482, 2.031, 18.802], [2.243, 8.65, 14.84], [7.038, 9.01, 16.753], [5.7, 0.338, 16.917]]}, "structure_after_r2SCAN": {"cell_angstrom": [10.5, 10.5, 28.0], "elements": "O O Si O O O O Si Si O O Si O O O Si O O Si Si Si O O Si O O O Si O O Si Si O O O O O Si Si O O O Si Si O O Si O O Si O O O O O O O O O Si O Si Si O O O O Si Si O O Si Hf O O O Hf Hf O O O Hf O Hf O Hf Hf O O Hf Hf O O O O Hf O O O O Hf Hf O Hf Hf O O O O O O O O O Hf Hf Hf Hf O O O O O Hf O O Hf O O O O Hf O O O Hf Hf O O O Hf O O O La O Ca O Ca O O La O", "tags": "100010111010110001101101111100110011101101010001000101011110010100001000112212121111212222222122211212122112112211121222122111111112122211221221111111111", "positions_angstrom": [[10.191, 3.441, 10.652], [0.514, 7.755, 8.122], [7.578, 5.099, 6.16], [5.448, 2.96, 7.514], [2.192, 7.282, 12.463], [6.96, 9.418, 5.943], [1.859, 1.5, 14.957], [8.168, 1.21, 11.918], [2.673, 0.505, 9.642], [1.35, 4.02, 5.576], [1.312, 1.928, 12.397], [0.034, 3.964, 6.56], [1.318, 1.418, 9.863], [7.639, 10.228, 12.452], [3.249, 5.728, 5.806], [6.077, 6.374, 8.414], [7.47, 6.648, 5.586], [9.751, 5.998, 9.707], [0.396, 2.029, 11.051], [3.808, 7.034, 6.57], [4.507, 4.231, 11.405], [8.225, 5.12, 11.519], [5.039, 7.69, 5.741], [0.383, 4.911, 14.788], [3.808, 6.147, 14.249], [9.708, 1.003, 11.472], [7.348, 1.302, 10.464], [6.927, 6.097, 11.432], [6.71, 7.757, 7.847], [0.316, 5.029, 7.752], [7.941, 0.283, 9.325], [2.53, 7.057, 14.14], [4.504, 6.445, 7.944], [2.979, 3.756, 7.647], [7.689, 2.51, 12.642], [3.226, -0.001, 11.059], [0.464, 5.501, 11.912], [4.164, 3.02, 8.471], [9.739, 4.993, 10.982], [0.334, 4.432, 16.362], [4.05, 3.232, 5.323], [1.824, 6.306, 9.805], [5.555, 2.891, 5.908], [0.952, 2.36, 13.957], [9.461, 0.794, 8.754], [3.743, 1.508, 8.88], [9.966, 0.881, 7.225], [8.111, 9.346, 10.06], [0.534, 10.145, 6.912], [2.902, 4.169, 6.056], [2.411, 9.718, 8.651], [6.315, 6.329, 9.961], [6.595, 4.036, 5.396], [4.546, 2.939, 12.355], [0.008, 2.388, 6.948], [9.842, 8.709, 12.081], [3.081, 4.959, 11.584], [5.671, 5.229, 12.034], [9.89, 2.241, 14.274], [0.559, 6.25, 8.763], [9.084, 4.483, 5.994], [8.334, 8.882, 11.658], [1.488, 8.949, 7.566], [4.632, 3.811, 9.824], [8.576, 0.774, 6.414], [6.12, 1.372, 5.733], [6.996, 5.216, 7.696], [7.029, 0.372, 6.669], [1.91, 6.032, 11.425], [2.605, 8.134, 6.68], [6.599, 0.377, 8.293], [6.583, 7.89, 6.223], [6.983, 5.375, 16.931], [0.761, 7.486, 17.389], [6.658, 5.386, 22.461], [1.739, 0.138, 20.655], [4.403, 3.622, 18.379], [2.85, 8.885, 20.937], [8.485, 6.828, 16.718], [9.516, 3.636, 20.456], [5.653, 3.661, 16.807], [2.184, 8.87, 16.837], [2.932, 3.661, 16.824], [1.815, 5.583, 17.304], [4.216, 1.888, 22.425], [1.994, 1.666, 17.007], [0.264, 0.134, 22.042], [4.269, 0.138, 20.461], [9.465, 1.887, 22.416], [2.853, 1.888, 20.946], [8.1, 5.385, 20.933], [9.463, 5.39, 22.412], [6.66, 8.881, 22.461], [3.077, 1.843, 18.767], [1.407, 1.886, 22.469], [5.515, 0.132, 22.046], [4.267, 3.635, 20.462], [8.467, 0.43, 16.731], [3.291, 0.111, 16.777], [6.986, 3.633, 20.654], [4.626, 7.121, 18.331], [5.514, 7.133, 22.039], [9.451, 4.985, 14.149], [5.514, 3.634, 22.047], [8.102, 1.885, 20.939], [3.204, 7.048, 16.85], [0.371, 5.316, 18.693], [1.737, 3.636, 20.656], [5.826, 6.979, 16.643], [5.712, 8.839, 18.519], [9.514, 7.134, 20.45], [6.986, 0.134, 20.652], [0.348, 2.124, 18.078], [3.1, 5.368, 18.836], [8.148, 3.4, 14.444], [0.262, 3.636, 22.044], [6.926, 1.866, 16.991], [2.85, 5.387, 20.939], [1.406, 5.388, 22.463], [9.518, 0.139, 20.454], [5.631, 5.357, 18.59], [4.264, 7.133, 20.455], [6.659, 1.882, 22.465], [4.613, 0.078, 18.354], [8.371, 1.988, 18.794], [1.449, 3.912, 14.041], [9.634, 0.341, 18.28], [8.33, 3.56, 16.64], [1.268, 6.285, 14.905], [0.791, 10.297, 17.257], [3.108, 8.886, 18.728], [0.261, 7.135, 22.036], [8.778, 8.912, 18.638], [1.733, 7.136, 20.644], [4.216, 8.883, 22.411], [8.1, 8.884, 20.931], [9.626, 3.714, 18.242], [6.664, 2.167, 15.013], [6.984, 7.135, 20.644], [1.408, 8.882, 22.461], [9.592, 7.002, 18.345], [9.466, 8.886, 22.407], [4.215, 5.388, 22.417], [8.294, 5.311, 18.75], [4.686, 4.051, 14.653], [7.335, 7.588, 11.964], [1.327, 9.528, 12.625], [6.806, 4.924, 14.867], [5.163, 0.978, 11.663], [5.603, 1.898, 18.607], [2.337, 8.591, 14.679], [7.187, 8.868, 16.568], [5.84, 0.199, 16.726]]}, "run_times": ["melt and quench of 2 cells with the learned potential PET-MAD, 64 runs (153 atoms): 2,078 to 5,791 s each on 4 vCPUs (AMD EPYC, Intel Xeon).", "r²SCAN relaxation, 127 runs (153 atoms): 92 to 796 s each on 16 vCPUs (AMD EPYC, Intel Xeon).", "HSE06 single point, 4 runs (153 atoms): 467 to 1,190 s each on 16 vCPUs (AMD EPYC, Intel Xeon)."]}